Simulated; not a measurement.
{"formula": "Zr4PSe5", "space_group": "C2/m", "property": "orbital make-up of the electronic states", "method": {"name": "r²SCAN, with Löwdin's projections of the states", "program": "our DFT code", "known_error": "In our tests on 61 crystals, our DFT code and VASP agreed within 0.05 eV on a centre and 1 point on a share nine times in ten, but another choice of orbitals often changes a share by 10 to 60% of itself, and typically moves a centre by 0.1 eV, or by 0.3 for an early metal's d and 0.7 for a metal's p."}, "notes": ["Our DFT code projects the states on free atoms' orbitals, made orthogonal by Löwdin's method, and our own script averages over energy, so counts and shares are approximate.", "A shell's centre is the mean energy of the middle 80% of its filled states, over all its element's atoms, and its marks are the means around their 10% and 90% points. Its count includes its share of the bonds, so a formally empty shell has one too.", "Energies are from the Fermi level, and states are counted down to −17 eV. A shell may have gaps between its marks, so its centre is a mean and needn't be a level. Weight in a distant band can pull a mark far out, and the centre too.", "Densities of states are of both spins, and are converged to about 5%, except beside narrow peaks and in dips. Those at the Fermi level are averaged over about 0.1 eV, so beside a steep edge they take in its tail.", "The rest of the states lies in shells that aren't named, such as most elements' outer s, or in no orbital, as between the atoms. Most metals' empty p shells aren't projected on, so their neighbours' counts and shares take in part of that weight.", "These states are calculated without spin–orbit coupling, which would split Se 4p."], "values": {"filled_shells": {"Zr 4d": {"electrons_per_atom": 2.9, "centre_eV": null, "lower_mark_eV": null, "upper_mark_eV": -0.5}, "P 3p": {"electrons_per_atom": 3.8, "centre_eV": -4.39, "lower_mark_eV": -5.6, "upper_mark_eV": -2.9}, "Se 4p": {"electrons_per_atom": 4.5, "centre_eV": -3.35, "lower_mark_eV": -5.0, "upper_mark_eV": -1.6}}, "states_at_the_fermi_level_per_eV_per_atom": 0.36, "mean_states_per_eV_per_atom_in_ranges_from_the_fermi_level": {"−1.5 to 0 eV": 0.26, "−0.3 to 0 eV": 0.36, "0 to 0.3 eV": 0.31, "0 to 1.5 eV": 0.44}, "shares_at_the_fermi_level_percent": {"Zr 4d": 74, "Se 4p": 20, "P 3p": 1, "the rest": 5}, "states_at_the_fermi_level_per_eV_per_atom_of_its_element": {"Zr 4d": 0.67, "P 3p": 0.037, "Se 4p": 0.15}}, "structure": {"cell": {"a": 16.545, "b": 3.764, "c": 7.622, "beta": 102.28}, "sites": [["Zr", "4i", 0.1591, 0, 0.0794], ["Zr", "4i", 0.4993, 0, 0.7658], ["P", "2a", 0, 0, 0], ["Se", "2c", 0, 0, 0.5], ["Se", "4i", 0.3301, 0, 0.177], ["Se", "4i", 0.3341, 0, 0.6689]], "relaxed_in": "r²SCAN", "starting_structure": "a calculated one from the Alexandria database"}, "ground_state": {"method": "r²SCAN", "program": "our DFT code", "energy_above_hull_meV_per_atom": 32, "magnetic_order": "none"}, "notes_on_the_results": {"notes": ["Part of Zr 4d lies far down, among the s bands, which pull its lower mark down to −8.8 eV, and can pull its centre too, which comes out at −3.40 eV, so neither is given as a value.", "Within 1.5 eV of the Fermi level the density of states, per eV and atom and averaged over about 0.1 eV, is highest (0.98) at the upper end of that range. Within 1.5 eV of the Fermi level it is lowest (0.15) at −0.95 eV."]}, "run_times": {"this_property": ["Our DFT code, r²SCAN single point with density of states (10 atoms, 500 k-points, 2,916-point k-mesh for the density of states): 75 s on 16 vCPUs (AMD EPYC)."]}}